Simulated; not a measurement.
{"formula": "RbBa2AcF8", "space_group": "I-4m2", "property": "relaxed structure and formation energy", "method": {"name": "r²SCAN", "program": "dft", "known_error": "On oxides and halides in our tests, it missed measured formation enthalpies by 0.07 eV per atom and volumes by 1% on average."}, "notes": ["A learned potential took the relaxation's first steps, and DFT finished it. No distortion of lower symmetry was looked for, except any that an order of spins or orbitals brings, so the crystal may be unstable against one.", "The values with spin–orbit coupling rest on a further run, with no atom moved. All the others leave it out.", "The hull is built from a list of measured and predicted phases of these elements, in the same method. Most of those were relaxed by a learned potential and then loosely by DFT, which in a few left the potential's cell as it was.", "A label such as Ba1 counts that element's sites, in the structure's order.", "The formation energy is relative to bcc Rb, bcc Ba, fcc Ac and F₂ molecules.", "Our list of phases has no other structure of this formula, so none was compared.", "Actinium has no stable isotope, so this crystal is radioactive.", "The gap of a halide in r²SCAN is typically 25 to 35% too narrow, by our tests."], "values": {"formation_energy_eV_per_atom": -4.098, "energy_above_hull_meV_per_atom": 11, "cohesive_energy_eV_per_atom": 5.38, "band_gap_eV": 7.24, "gap_is_direct": false, "least_direct_gap_eV": 7.3, "density_g_per_cm3": 5.21, "volume_Å3_per_atom": 19.63, "magnetic_order": "none", "formation_energy_with_spin_orbit_eV_per_atom": -4.096, "band_gap_with_spin_orbit_eV": 7.19, "least_direct_gap_with_spin_orbit_eV": 7.24, "dimensions_of_bonding": 3, "is_polar": false, "nearest_neighbours_Å": {"Ac–F": 2.53, "Ba–F": 2.68, "Rb–F": 2.81}, "neighbours": {"Rb": "8 F at 2.81 Å [RbF₈ cube]", "Ba1": "8 F at 2.68 Å [BaF₈ cube]", "Ba2": "8 F at 2.69 Å [BaF₈ cube]", "Ac": "8 F at 2.53 Å [AcF₈ cube]", "F": "1 Ac at 2.53 Å, 2 Ba at 2.68 and 2.69 Å and 1 Rb at 2.81 Å"}, "lowest_mixture_of_other_formulas": [{"formula": "BaF2", "space_group": "Fm-3m", "share_of_atoms": 0.5, "formation_energy_eV_per_atom": -4.183, "structure_is_from": "the Materials Project"}, {"formula": "RbAcF4", "space_group": "Pnma", "share_of_atoms": 0.5, "formation_energy_eV_per_atom": -4.036, "structure_is_by_analogy": true}], "energy_above_that_mixture_meV_per_atom": 11}, "structure": {"cell": {"a": 6.155, "c": 12.437}, "sites": [["Rb", "2a", 0, 0, 0], ["Ba", "2b", 0, 0, 0.5], ["Ba", "2c", 0, 0.5, 0.25], ["Ac", "2d", 0, 0.5, 0.75], ["F", "16j", 0.2299, 0.2511, 0.6347]], "relaxed_in": "r²SCAN", "before_relaxation": {"source": "a calculated one from the Alexandria database", "space_group": "I-4m2", "cell": {"a": 6.217, "c": 12.603}, "sites": [["Rb", "2a", 0, 0, 0], ["Ba", "2b", 0, 0, 0.5], ["Ba", "2c", 0, 0.5, 0.25], ["Ac", "2d", 0, 0.5, 0.75], ["F", "16j", 0.2286, 0.2523, 0.6352]]}}, "notes_on_the_results": {"notes": ["Through its 8 F, each Ba shares edges with 4 Ba and 4 Ac. Through its 8 F, Ac shares edges with 8 Ba. That count leaves out Rb.", "No moments survive from a start with parallel spins.", "The band gap is indirect, from a point near k = (0.4, 0, 0.05) to Γ. The least direct gap lies at Γ. Here k is in the reciprocal axes of the conventional cell."]}, "run_times": {"relaxation_and_ground_state": ["The learned potential PET-MAD, first guess at the structure, which DFT may not use (12 atoms): 13 s on 4 vCPUs (Intel Xeon).", "r²SCAN single point, 3 runs (12 atoms): from 19 s (32 k-points) to 49 s (36 k-points, spin-polarised) on 4 vCPUs (Intel Xeon), summing to 1.7 min.", "r²SCAN relaxation (12 atoms, 36 k-points, 6 steps): 66 s on 4 vCPUs (Intel Xeon).", "r²SCAN single point with band energies, 3 runs (12 atoms, 36 k-points): from 17 s (bands at 11 k-points) to 42 s (bands at 23 k-points) on 4 vCPUs, summing to 83 s.", "r²SCAN+SOC single point with band energies (12 atoms, 32 k-points, bands at 9 k-points): 17 s on 16 vCPUs (AMD EPYC).", "Together these used 22 vCPU-minutes."]}}